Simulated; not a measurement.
{"formula": "C13H10O5", "space_group": "P-1", "property": "effective masses", "method": {"name": "r²SCAN+rVV10 without spin–orbit coupling or phonons, as the bare bands' conductivity masses, averaged over each edge's carriers at 300 K", "program": "The DFT code and BoltzTraP2 26.3.1"}, "notes": ["A carrier's mass is the harmonic mean over directions.", "The distance to the next band is the least at one k-point, among the states within 0.1 eV of the edge.", "A density-of-states mass gives the effective density of states at 300 K, and can lie under the conductivity mass where a band isn't parabolic.", "Values are capped at 50 mₑ. A heavier mass is only rough, and the interpolation's noise can make it far too light.", "Coordinates of k are in the reciprocal axes of the conventional cell.", "The remaining notes are on the crystal's structure and ground state.", "In a crystal of molecules, the gap in r²SCAN+rVV10 was typically 35 to 45% narrower than by G₀W₀ in our tests."], "structure": {"cell": {"a": 6.889, "b": 8.534, "c": 9.505, "alpha": 83.28, "beta": 88.21, "gamma": 74.8}, "sites": [["C", "2i", 0.0143, 0.3482, 0.2837], ["C", "2i", 0.0382, 0.2538, 0.4155], ["C", "2i", 0.0904, 0.702, 0.4722], ["C", "2i", 0.1431, 0.5117, 0.7409], ["C", "2i", 0.1811, 0.281, 0.1891], ["C", "2i", 0.2154, 0.1145, 0.4137], ["C", "2i", 0.2425, 0.5583, 0.4947], ["C", "2i", 0.2341, 0.7015, 0.0533], ["C", "2i", 0.2693, 0.4653, 0.6277], ["C", "2i", 0.2906, 0.918, 0.1627], ["C", "2i", 0.3401, 0.1482, 0.2808], ["C", "2i", 0.3673, 0.0442, 0.8226], ["C", "2i", 0.4368, 0.0017, 0.2071], ["H", "2i", 0.0677, 0.7765, 0.3706], ["H", "2i", 0.1634, 0.4404, 0.844], ["H", "2i", 0.1456, 0.6571, 0.1385], ["H", "2i", 0.1335, 0.7888, 0.9777], ["H", "2i", 0.2644, 0.9781, 0.7914], ["H", "2i", 0.3267, 0.6002, 0.0025], ["H", "2i", 0.341, 0.5143, 0.4086], ["H", "2i", 0.3078, 0.148, 0.8813], ["H", "2i", 0.3892, 0.3534, 0.6417], ["H", "2i", 0.4319, 0.8409, 0.6079], ["O", "2i", 0.1093, 0.9749, 0.1745], ["O", "2i", 0.2012, 0.3248, 0.0651], ["O", "2i", 0.2616, -0.0023, 0.5037], ["O", "2i", 0.3732, 0.778, 0.1102], ["O", "2i", 0.4765, 0.233, 0.3221]], "relaxed_in": "r²SCAN+rVV10", "starting_structure": "a measured one from the Crystallography Open Database"}, "values": {"electron_mass_mₑ": 19, "electron_masses_by_direction_mₑ": {"at 12° from the normal to the ac plane": 9.8, "at 12° from a": 24, "at 2° from the normal to the ab plane": "over 50"}, "electron_density_of_states_mass_mₑ": 14, "effective_density_of_conduction_states_at_300_K_per_cm3": 1.4e+21, "conduction_bottom_at": "near k = (0.3, 0.13, 0.39)", "distance_to_the_next_conduction_band_eV": 0.0, "hole_mass_mₑ": 11, "hole_masses_by_direction_mₑ": {"at 6° from [1−11]": 4.2, "at 7° from [1−1−1]": 35, "at 12° from [110]": "over 50"}, "hole_density_of_states_mass_mₑ": 13, "effective_density_of_valence_states_at_300_K_per_cm3": 1.2e+21, "valence_top_at": "Γ", "distance_to_the_next_valence_band_eV": 0.0}, "ground_state": {"method": "r²SCAN+rVV10", "program": "dft", "energy_above_hull_meV_per_atom": 281, "magnetic_order": "none"}, "notes_on_the_results": {"notes": ["Electrons, whose edge lies at a point near k = (0.3, 0.13, 0.39): 9.77 mₑ at 12° from the normal to the ac plane, 24.5 at 12° from a and 73 at 2° from the normal to the ab plane, with a harmonic mean of 19.1. Their density-of-states mass, with all bands and valleys, is 14.5 mₑ. At the edge's own wavevector, the next band lies 0.18 eV higher. Among the states within 0.1 eV of the edge, that vertical distance falls to zero.", "Holes, whose edge lies at Γ: 4.21 mₑ at 6° from [1−11], 35.3 at 7° from [1−1−1] and 270 at 12° from [110], with a harmonic mean of 11.1. Their density-of-states mass, with all bands and valleys, is 12.9 mₑ. At the edge's own wavevector, the next band lies 0.28 eV lower. Among the states within 0.1 eV of the edge, that vertical distance falls to zero.", "The remaining notes are on the crystal's structure and ground state.", "Its volume ends 7% smaller than in the measured structure from which it began. The calculation leaves out thermal and zero-point expansion."], "on_the_method": {"known_error": "We have no test on crystals of molecules or on bands as narrow as its electrons' and holes', whose masses depend strongly on the functional, and whose real carriers often hop as small polarons."}}, "run_times": {"this_property": ["r²SCAN+rVV10 single point with band energies, 6 runs (56 atoms, 24 k-points): from 11 s (bands at 1 k-point) to 78 s (bands at 320 k-points) on 16 vCPUs (Intel Xeon), summing to 4.6 min.", "BoltzTraP2, band interpolation and Boltzmann transport (56 atoms, 5 bands, 474 irreducible k-points): 5 s on 4 vCPUs (AMD EPYC).", "Together these used 73 vCPU-minutes."]}}